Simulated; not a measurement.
{"formula": "Y2TeO6", "space_group": "P2_12_12_1", "property": "piezoelectric response", "method": {"name": "r²SCAN, from the Berry phases and stresses of strained cells, the Born charges and the vibrations at Γ, at 0 K", "program": "dft", "known_error": "In our tests of r²SCAN on three crystals like wurtzite, d₃₃ was 2 to 20% from the measured one, and a soft crystal's coefficients, or those whose electrons' and atoms' parts largely cancel, can be much further off."}, "notes": ["The coefficients are the independent ones of one domain, in Voigt's notation, with x along a and y in the plane of a and b. e is for a held strain, and d for a free crystal.", "The values leave out spin–orbit coupling.", "The remaining notes are on the crystal's structure and ground state.", "The gap in r²SCAN is typically 20 to 30% too narrow, by our tests."], "caution": "The crystal's structure or ground state is in some doubt; see the notes after the results.", "structure": {"cell": {"a": 5.264, "b": 9.074, "c": 9.944}, "sites": [["Y", "4a", 0.02, 0.1037, 0.4619], ["Y", "4a", 0.0381, 0.2173, 0.8649], ["Te", "4a", 0.0386, 0.4949, 0.352], ["O", "4a", 0.0858, 0.8452, 0.0289], ["O", "4a", 0.1676, 0.9482, 0.2985], ["O", "4a", 0.1824, 0.6402, 0.8214], ["O", "4a", 0.1874, 0.6402, 0.2386], ["O", "4a", 0.2321, 0.1139, 0.0701], ["O", "4a", 0.2428, 0.5853, 0.4944]], "relaxed_in": "r²SCAN", "starting_structure": "a measured one from the Crystallography Open Database"}, "values": {"largest_longitudinal_e_C_per_m2": 0.26, "largest_longitudinal_d_pC_per_N": 2.0, "largest_shear_d_pC_per_N": 5.8, "size_of_hydrostatic_d_pC_per_N": 0.0, "largest_longitudinal_g_mV_m_per_N": 18.0, "largest_thickness_coupling_k2_percent": 0.3, "largest_shear_thickness_coupling_k2_percent": 1.2, "largest_clamped_film_e31f_C_per_m2": 0.4, "largest_harvesting_figure_GPa": 1.5, "e_C_per_m2": {"e14": 0.19, "e25": 0.39, "e36": 0.11}, "d_pC_per_N": {"d14": 3.1, "d25": 5.8, "d36": 1.4}, "elastic_constants_GPa": {"C11": 245, "C12": 102, "C13": 106, "C22": 230, "C23": 85.9, "C33": 220, "C44": 63.0, "C55": 66.9, "C66": 75.6}}, "ground_state": {"method": "r²SCAN", "program": "dft", "energy_above_hull_meV_per_atom": 0, "magnetic_order": "none"}, "notes_on_the_results": {"notes": ["The longitudinal e is largest in size along (x, y, z) = (0.58, 0.58, 0.58), at +0.26 C/m². Of that, 0.00 comes from the electrons with the atoms held, and +0.26 from the atoms' shifts.", "A plate's most nearly longitudinal thickness vibration has a coupling k² of up to 0.3%, with the plate's normal along (x, y, z) = (0.55, 0.58, 0.60). Along it, the static permittivity with the cell held is 12.2, and the stiffness against stretching is 233 GPa. A shear thickness vibration's k² is up to 1.2%, with the normal along (x, y, z) = (0.71, 0.71, 0.00). Its motion is along (x, y, z) = (0.00, 0.00, 1.00), with an e of 0.29 C/m² in size and a stiffness at zero field of 65.0 GPa. The static permittivity along that normal is 12.3.", "In a film that its substrate holds in the plane, the transverse coefficient e₃₁,f, which is the charge on its faces for a stretch in the plane, is up to 0.40 C/m² in size, with the film's normal along (x, y, z) = (0.34, 0.87, 0.37). With that normal, e₃₁,f is −0.40 C/m² for a stretch along (x, y, z) = (−0.70, −0.04, 0.72), against +0.12 for one across that. Of the −0.40, −0.06 comes from the electrons with the atoms held, and −0.34 from the atoms' shifts. The harvesting figure e₃₁,f²/ε is up to 1.5 GPa, with the normal along (x, y, z) = (0.34, 0.86, 0.37), where the film's relative permittivity is 12.3.", "In size, the largest longitudinal d is 2.0 pC/N, along (x, y, z) = (0.58, 0.58, 0.58). The largest voltage coefficient g of a plate with electrodes on its faces, which is d over the free crystal's permittivity, both along its normal, is 18.0 mV m/N, along (x, y, z) = (0.58, 0.58, 0.58). The largest shear coefficient of any cut is 5.8 pC/N in size, with the field along b, and the shear in the plane normal to the field. The crystal isn't polar, so an equal pressure on all sides gives no polarisation.", "The remaining notes are on the crystal's structure and ground state.", "Learned potentials relaxed some other structures of this formula and put them higher, and DFT didn't calculate them, so one may still be lower."]}, "run_times": {"this_property": ["r²SCAN DFPT Γ-point phonons, permittivity and Born charges with their ground state (36 atoms, 24 k-points, further k-points of its own for the field's response): 4.6 min on 16 vCPUs (AMD EPYC).", "r²SCAN single point with Berry-phase polarisation (36 atoms, 45 k-points): 3.1 min on 4 vCPUs (AMD EPYC).", "r²SCAN single point with Berry-phase polarisation, 6 runs (36 atoms, 45 k-points): 93 s to 3.0 min each on 16 vCPUs, summing to 13 min.", "Together these used 4.8 vCPU-hours."]}}